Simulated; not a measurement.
{"material": "amorphous SiO₂/largely crystalline HfO₂ with an oxide layer of 50% Dy and 50% Gd", "family": "dipole layers between amorphous silica and largely crystalline hafnia", "design": {"dopant": "Dy", "codopant": "Gd", "share": 50}, "added_cations_1e14_per_cm2": {"Dy": 3.63, "Gd": 3.63}, "method": "Learned potentials made this structure. NEP89 quenched the two films, and PET-MAD relaxed them, and then, with every mass set to 25 u, melted the middle of the stack at 5000 K, held it at 3200 K for 4.5 ps, cooled it to 1400 K in 9 ps and then to 100 K, and relaxed it. r²SCAN in VASP at 420 eV (PAW, Γ point, dipole correction) then relaxed it for up to 12 steps, towards 0.12 eV/Å. Atoms tagged 0 stayed where the potentials put them, and those tagged 2 moved as one body. A threshold shift is the vacuum step of a blank, which is the same stack with a layer of HfO₂, less this stack's. The learned potential is poor for open 4f shells, so it melted Y in place of Dy, and only the DFT relaxation tells the two apart. There Dy is trivalent, with its 4f electrons held in the core, so their levels are left out of the gap. The learned potential is poor for open 4f shells, so it melted Y in place of Gd, and only the DFT relaxation tells the two apart. There Gd is trivalent, with its 4f electrons held in the core, so their levels are left out of the gap. Our DFT code has no PAW file of Eu, Gd or Yb with 4f in the core, so VASP calculated these cells. The undoped ones are our DFT code's.", "check_against_measurements": "This method missed its check: for six elements, differences between mean shifts were 0.32 V off, where 0.25 was allowed and predicting no change gives 0.44. That supports a large change's direction, and not its size. The other quantities are unchecked. Measured with Dy alone, in other stacks: about −0.25 V from a 1 nm cap, of which an unknown share reached the interface (Van Elshocht et al., Journal of Vacuum Science and Technology B 27, 209, 2009). Measured with Gd alone, in other stacks: about −0.35 V from a cap of unknown dose, though +0.11 V without the gate's silicon overlayer (Caraveo-Frescas et al., Applied Physics Letters, 2012).", "limits": "There is no silicon channel, gate metal or fixed charge, and the layer was put at the interface by hand. The potentials have no explicit long-range electrostatics. PET-MAD's energies favour large dipoles more than r²SCAN's do, so it probably exaggerates differences between layers. The slab's free faces can set its gap. The melt's height is fixed by an assumed volume for each oxide, which the added thickness mostly repeats.", "note": "This is one small glass. Its step scatters from glass to glass by 0.6 to 1.2 V, depending on the layer, so only the mean of many is a prediction. A state's shares are of its weight inside VASP's PAW spheres, and another division would give other shares.", "caution": "Some of these results are doubtful; see the notes after them.", "zero_of_the_shifts": "The blank only adds HfO₂ to HfO₂, which should shift nothing, yet its vacuum step lies 0.26 ± 0.05 V from that of the stack with no layer, for an unknown cause. So the zero of these shifts is unsure by about that much, and those from the blank were mostly more negative than the measured ones.", "threshold_shift_of_all_cells_V": {"mean": -0.397, "standard_error": 0.07, "cells": 128, "mean_from_the_stack_with_no_layer": -0.133}, "r2SCAN": {"vacuum_step_hafnia_less_silica_eV": 0.248, "slab_gap_eV": 3.811, "highest_filled_state_shares": {"O": 0.95, "Si": 0.0, "Hf": 0.05, "Dy": 0.0, "Gd": 0.0}, "lowest_empty_state_shares": {"O": 0.28, "Si": 0.09, "Hf": 0.15, "Dy": 0.17, "Gd": 0.31}, "threshold_shift_V": -1.662, "largest_force_left_eV_per_angstrom": 0.057, "dopants": {"Dy": {"effective_coordination_number": 5.12, "oxygen_bond_angstrom": 2.248, "share_of_its_oxygens_on_Si": 0.4, "share_of_its_oxygens_on_Hf": 0.6}, "Gd": {"effective_coordination_number": 5.61, "oxygen_bond_angstrom": 2.321, "share_of_its_oxygens_on_Si": 0.4, "share_of_its_oxygens_on_Hf": 0.7}}, "Si_O_Si_bridges": 43, "oxygens_on_one_Si": 10, "O_O_bonds": 0}, "structure_from_the_learned_potentials": {"cell_angstrom": [10.5, 10.5, 29.0], "elements": "O O O O O Si Si O Si Si Si O Si Si O O O Si O Si Si O O Si Si Si O O O O O Si O O O O O O O O Si O O O Si O O O O O O O O Si O O O Si Si O Si Si Si O Si O Si O O O O O Hf O O O Hf O Hf O O O O O O O Hf O O O Hf Hf O O O O Hf O O O O O O Hf Hf O Hf O Hf O O Hf O O Hf Hf O O Hf O Hf O Hf O Hf O Hf O O Hf O Hf O O Hf O O O O O O O Hf Hf O O O Dy O O Dy O O Dy Dy O Gd O O Gd Gd Gd O O", "tags": "10101100000011110010110100110001001100111010000101011100101101001011011021122222121211221221222121211111111222211122211221121112221212122121121111111111111111111111", "positions_angstrom": [[9.274, 7.309, 10.201], [6.463, 9.793, 5.357], [8.336, 6.064, 12.447], [7.145, 3.904, 5.738], [6.162, 6.765, 13.771], [9.238, 0.806, 9.051], [5.062, 9.721, 6.195], [4.737, 3.018, 6.281], [2.286, 0.317, 6.274], [1.471, 7.931, 7.543], [6.609, 5.971, 8.63], [3.157, 4.156, 8.011], [2.751, 5.497, 12.034], [8.486, 6.034, 10.827], [1.094, 8.166, 9.125], [4.262, 5.099, 12.271], [5.326, 6.929, 8.255], [5.747, 4.28, 6.472], [2.517, 7.108, 12.427], [3.699, 2.698, 7.47], [10.369, 8.497, 10.13], [5.124, 2.191, 11.24], [3.79, 0.089, 5.638], [6.266, 1.816, 12.336], [8.681, 3.822, 6.305], [6.807, 9.943, 8.624], [9.705, 9.982, 9.872], [6.654, 9.156, 10.027], [4.597, 8.189, 6.085], [6.177, 4.528, 8.023], [0.676, 4.201, 8.649], [3.896, 1.918, 10.223], [8.748, 3.639, 7.925], [8.982, 10.395, 5.418], [1.723, 4.664, 13.009], [6.972, 5.967, 10.202], [1.889, 9.407, 6.986], [8.011, 6.479, 7.909], [9.693, 2.162, 9.884], [7.616, 0.834, 8.96], [2.182, 4.254, 9.334], [4.516, 2.015, 8.689], [3.153, 0.594, 10.856], [9.978, 0.842, 7.634], [9.97, 1.032, 6.018], [5.452, 10.163, 7.734], [8.366, 7.775, 5.595], [2.635, 2.965, 10.238], [2.732, 6.909, 7.291], [0.408, 8.63, 11.631], [0.962, 0.732, 5.41], [0.938, 1.25, 12.357], [5.181, 9.248, 12.249], [1.415, 8.257, 12.809], [9.45, 2.54, 5.658], [2.49, 1.681, 7.148], [7.727, 8.551, 12.508], [7.912, 9.303, 5.936], [6.62, 9.415, 11.656], [7.126, 0.483, 11.865], [9.066, 6.73, 6.649], [7.693, 7.213, 13.469], [4.341, 6.862, 6.946], [4.889, 5.607, 6.041], [2.438, 0.579, 12.331], [9.337, 5.275, 5.968], [9.727, 3.69, 9.208], [9.502, 3.068, 17.028], [0.046, 7.358, 6.98], [2.281, 5.45, 10.425], [9.256, 4.673, 10.393], [7.828, 9.237, 7.569], [9.617, 9.48, 22.103], [5.966, 1.616, 16.857], [9.318, 2.515, 19.906], [0.23, 0.73, 21.824], [6.948, 7.729, 23.194], [5.797, 2.48, 23.633], [4.358, 2.478, 22.114], [2.989, 9.471, 23.576], [1.187, 0.149, 16.057], [0.545, 5.98, 23.639], [0.867, 8.121, 16.891], [5.798, 5.983, 23.633], [0.78, 0.969, 18.88], [3.84, 7.772, 17.575], [6.949, 4.23, 23.199], [2.988, 5.974, 23.587], [7.083, 0.023, 18.938], [0.23, 4.228, 21.827], [9.614, 2.48, 22.106], [3.605, 7.753, 19.507], [2.952, 0.728, 21.628], [5.477, 4.228, 21.818], [2.988, 2.47, 23.592], [2.48, 5.23, 17.208], [9.616, 5.98, 22.102], [1.094, 3.542, 18.597], [0.545, 2.477, 23.643], [6.138, 6.405, 16.731], [4.322, 9.696, 19.967], [7.518, 4.23, 15.219], [9.687, 9.398, 19.95], [8.929, 0.58, 19.28], [2.767, 4.482, 19.108], [3.667, 2.288, 19.796], [2.655, 9.322, 16.855], [5.479, 7.726, 21.808], [4.36, 5.976, 22.113], [2.955, 7.716, 21.628], [8.236, 2.483, 23.571], [7.917, 5.712, 16.4], [6.295, 2.574, 19.718], [9.259, 0.518, 17.204], [1.697, 7.725, 23.213], [1.695, 4.225, 23.219], [8.205, 4.23, 21.614], [3.484, 0.557, 17.75], [0.612, 1.869, 17.111], [8.205, 0.734, 21.614], [6.946, 0.73, 23.197], [7.654, 4.776, 18.334], [5.486, 1.078, 18.725], [8.236, 9.48, 23.564], [9.644, 4.232, 18.83], [4.649, 4.274, 18.151], [2.546, 0.544, 19.621], [2.952, 4.217, 21.635], [0.546, 9.477, 23.641], [4.362, 9.476, 22.105], [3.107, 1.586, 13.419], [1.697, 0.726, 23.215], [10.022, 2.837, 14.044], [0.233, 7.73, 21.819], [6.1, 4.46, 19.515], [5.797, 9.48, 23.627], [8.237, 5.984, 23.566], [9.769, 5.856, 19.98], [8.207, 7.728, 21.612], [3.232, 6.743, 15.147], [4.625, 5.945, 20.018], [5.475, 0.73, 21.812], [1.436, 2.858, 13.807], [4.316, 5.597, 16.438], [2.031, 9.067, 19.066], [8.772, 0.438, 14.403], [9.834, 5.87, 17.221], [0.248, 7.599, 19.113], [1.947, 2.71, 15.72], [2.424, 9.554, 12.92], [4.314, 8.192, 13.893], [4.579, 4.06, 15.196], [8.48, 7.273, 14.908], [1.128, 6.281, 15.806], [5.942, 4.469, 13.541], [5.794, 1.843, 13.884], [9.904, 9.48, 15.574], [0.664, 7.997, 14.187], [2.066, 6.338, 19.528], [9.221, 1.513, 12.57], [4.187, 1.683, 15.472], [7.941, 2.043, 15.779], [3.913, 9.765, 15.363], [7.411, 2.96, 12.332]]}, "structure_after_r2SCAN": {"cell_angstrom": [10.5, 10.5, 29.0], "elements": "O O O O O Si Si O Si Si Si O Si Si O O O Si O Si Si O O Si Si Si O O O O O Si O O O O O O O O Si O O O Si O O O O O O O O Si O O O Si Si O Si Si Si O Si O Si O O O O O Hf O O O Hf O Hf O O O O O O O Hf O O O Hf Hf O O O O Hf O O O O O O Hf Hf O Hf O Hf O O Hf O O Hf Hf O O Hf O Hf O Hf O Hf O Hf O O Hf O Hf O O Hf O O O O O O O Hf Hf O O O Dy O O Dy O O Dy Dy O Gd O O Gd Gd Gd O O", "tags": "10101100000011110010110100110001001100111010000101011100101101001011011021122222121211221221222121211111111222211122211221121112221212122121121111111111111111111111", "positions_angstrom": [[9.308, 7.356, 10.144], [6.463, 9.793, 5.357], [8.416, 6.206, 12.401], [7.145, 3.904, 5.738], [6.228, 6.955, 13.607], [9.212, 0.837, 9.032], [5.062, 9.721, 6.195], [4.737, 3.018, 6.281], [2.286, 0.317, 6.274], [1.471, 7.931, 7.543], [6.609, 5.971, 8.63], [3.157, 4.156, 8.011], [2.856, 5.667, 11.886], [8.53, 6.092, 10.791], [1.101, 8.218, 9.104], [4.37, 5.263, 12.06], [5.326, 6.929, 8.255], [5.747, 4.28, 6.472], [2.616, 7.274, 12.232], [3.699, 2.698, 7.47], [10.377, 8.561, 10.101], [5.154, 2.318, 11.196], [3.79, 0.089, 5.638], [6.36, 1.98, 12.225], [8.681, 3.822, 6.305], [6.807, 9.943, 8.624], [9.671, 10.017, 9.84], [6.681, 9.176, 10.016], [4.597, 8.189, 6.085], [6.177, 4.528, 8.023], [0.676, 4.201, 8.649], [3.923, 1.989, 10.217], [8.748, 3.639, 7.925], [8.982, 10.395, 5.418], [1.832, 4.836, 12.858], [7.007, 5.985, 10.191], [1.889, 9.407, 6.986], [8.011, 6.479, 7.909], [9.681, 2.191, 9.858], [7.596, 0.865, 8.896], [2.186, 4.296, 9.318], [4.516, 2.015, 8.689], [3.213, 0.637, 10.785], [9.978, 0.842, 7.634], [9.97, 1.032, 6.018], [5.452, 10.163, 7.734], [8.366, 7.775, 5.595], [2.658, 3.038, 10.252], [2.732, 6.909, 7.291], [0.45, 8.758, 11.571], [0.962, 0.732, 5.41], [1.029, 1.357, 12.247], [5.249, 9.503, 12.207], [1.504, 8.366, 12.699], [9.45, 2.54, 5.658], [2.49, 1.681, 7.148], [7.823, 8.729, 12.42], [7.912, 9.303, 5.936], [6.689, 9.585, 11.613], [7.208, 0.651, 11.706], [9.066, 6.73, 6.649], [7.768, 7.395, 13.374], [4.341, 6.862, 6.946], [4.889, 5.607, 6.041], [2.515, 0.681, 12.265], [9.337, 5.275, 5.968], [9.727, 3.72, 9.202], [9.645, 3.354, 16.784], [0.046, 7.358, 6.98], [2.32, 5.564, 10.298], [9.297, 4.723, 10.378], [7.828, 9.237, 7.569], [9.781, 9.744, 21.779], [6.094, 1.804, 16.704], [9.472, 2.771, 19.62], [0.394, 0.994, 21.5], [7.113, 7.994, 22.87], [5.961, 2.744, 23.31], [4.522, 2.742, 21.79], [3.153, 9.736, 23.252], [1.266, 0.366, 15.819], [0.709, 6.245, 23.315], [1.029, 8.326, 16.7], [5.962, 6.248, 23.31], [0.899, 1.205, 18.615], [3.938, 8.02, 17.287], [7.114, 4.495, 22.875], [3.152, 6.239, 23.263], [7.234, 0.218, 18.715], [0.395, 4.492, 21.503], [9.778, 2.744, 21.782], [3.771, 7.986, 19.218], [3.116, 0.993, 21.304], [5.642, 4.492, 21.494], [3.153, 2.735, 23.268], [2.628, 5.443, 16.997], [9.78, 6.244, 21.778], [1.245, 3.77, 18.363], [0.71, 2.742, 23.319], [6.244, 6.598, 16.53], [4.492, 9.976, 19.644], [7.635, 4.486, 15.0], [9.848, 9.662, 19.654], [9.052, 0.837, 19.055], [2.916, 4.708, 18.882], [3.829, 2.554, 19.54], [2.729, 9.582, 16.666], [5.643, 7.99, 21.484], [4.524, 6.24, 21.789], [3.119, 7.98, 21.304], [8.4, 2.748, 23.247], [8.027, 5.915, 16.232], [6.461, 2.786, 19.462], [9.362, 0.807, 16.976], [1.862, 7.99, 22.889], [1.86, 4.489, 22.895], [8.369, 4.494, 21.29], [3.572, 0.845, 17.497], [0.702, 2.114, 16.872], [8.369, 0.998, 21.29], [7.11, 0.995, 22.873], [7.801, 4.962, 18.102], [5.628, 1.249, 18.564], [8.4, 9.745, 23.24], [9.809, 4.483, 18.583], [4.78, 4.476, 17.916], [2.664, 0.819, 19.342], [3.117, 4.482, 21.311], [0.71, 9.742, 23.317], [4.526, 9.741, 21.781], [3.205, 1.75, 13.272], [1.862, 0.99, 22.891], [10.142, 3.034, 13.858], [0.397, 7.995, 21.495], [6.241, 4.663, 19.261], [5.962, 9.744, 23.303], [8.401, 6.248, 23.242], [9.922, 6.119, 19.695], [8.371, 7.992, 21.288], [3.339, 6.853, 14.899], [4.794, 6.21, 19.706], [5.64, 0.994, 21.488], [1.546, 3.032, 13.622], [4.444, 5.778, 16.218], [2.203, 9.341, 18.821], [8.84, 0.61, 14.219], [9.954, 6.104, 16.998], [0.41, 7.858, 18.88], [2.041, 2.951, 15.516], [2.487, 9.671, 12.87], [4.412, 8.385, 13.814], [4.717, 4.248, 14.986], [8.538, 7.51, 14.801], [1.246, 6.451, 15.635], [6.057, 4.669, 13.344], [5.966, 2.002, 13.787], [9.952, 9.662, 15.427], [0.737, 8.069, 14.052], [2.241, 6.597, 19.26], [9.319, 1.681, 12.41], [4.292, 1.899, 15.358], [8.013, 2.267, 15.585], [4.013, 9.979, 15.198], [7.476, 3.149, 12.147]]}, "notes_on_the_results": {"known_limit": "Where our DFT code holds a lanthanide's 4f shell in the core, it uses pslibrary's PAW files with an added f projector. That projector was set by agreement with VASP, so a repeat in VASP isn't wholly independent. "}, "run_times": ["melt and quench of 2 cells with the learned potential PET-MAD, 64 runs (164 atoms): 2,118 to 5,476 s each on 4 vCPUs (AMD EPYC, Intel Xeon).", "r²SCAN relaxation in VASP, 128 runs (164 atoms): 1,031 to 5,583 s each on 16 vCPUs (AMD EPYC, Intel Xeon).", "HSE06 single point in VASP, 4 runs (164 atoms): 1,487 to 2,239 s each on 16 vCPUs (AMD EPYC)."]}